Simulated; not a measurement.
{"formula": "GaPSeS3", "space_group": "P1", "property": "point defect", "of": {"defect": "interstitial Se"}, "method": {"name": "HSE06 supercell at one k-point, with the atoms held where r²SCAN left them after a search in PBEsol, and corrected for its size", "program": "VASP 6.6.1, with our DFT code for the band gap and the permittivities, and pydefect 0.10.1 for the correction"}, "notes": ["Charges from +2 to −2 were calculated, in a supercell of 48 atoms whose images lie 11.2 Å apart. There, at one mean-value k-point, away from Γ, VASP relaxed 22 defect structures with PBEsol, and then, with r²SCAN, the best at each charge that the defect held. A relaxation stops, often at its first step in the second functional, once it is predicted to gain under 4 meV more in the first or 8 meV in the second, and that gain is counted. One that runs out of steps may have up to 50 meV left. The size correction (after Kumagai and Oba) uses a static permittivity of 7.6 to 9.2 by axis.", "VASP then ran HSE06 on six of the defect's structures and on the perfect cell, with the atoms held. Those are the states that were stable in r²SCAN or might become so, and the hybrid hasn't tested any other charge. The valence-band top is the perfect cell's highest level, moved by r²SCAN's step from its k-point to the true top, and the gap of 3.1 eV is HSE06's by our DFT code.", "Only its likeliest places were calculated, so a lower one may have been missed. Only the nearest neighbours are listed, so longer bonds may be left out.", "The remaining notes are on the crystal's structure and ground state.", "The gap in r²SCAN is typically 20 to 30% too narrow, by our tests."], "caution": "Some of these results are doubtful; see the notes after them.", "structure": {"cell": {"a": 5.611, "b": 5.718, "c": 5.937, "alpha": 117.49, "beta": 118.06, "gamma": 90.1}, "sites": [["Ga", "1a", 0, 0, 0], ["P", "1a", 0.2567, 0.7616, 0.5057], ["Se", "1a", 0.8854, 0.4092, 0.2509], ["S", "1a", 0.1543, 0.0935, 0.7446], ["S", "1a", 0.3552, 0.8577, 0.2605], ["S", "1a", 0.5937, 0.6569, 0.7444]], "relaxed_in": "r²SCAN", "starting_structure": "a calculated one from the Open Quantum Materials Database"}, "values": {"host_band_gap_eV": 3.14, "stable_charges": [2, 0, -2], "further_charges_may_be_stable": true, "transition_levels": [{"charges": "+2/0", "above_valence_band_eV": 0.6, "below_conduction_band_eV": 2.53}, {"charges": "0/-2", "above_valence_band_eV": 3.04, "below_conduction_band_eV": 0.1}]}, "ground_state": {"method": "r²SCAN", "program": "our DFT code", "energy_above_hull_meV_per_atom": 3, "magnetic_order": "none"}, "notes_on_the_results": {"notes": ["As the Fermi level rises through the gap, the defect's charge goes from +2 to 0, then −2. (+2/0) lies 0.60 eV above the valence-band top and 2.53 eV below the conduction-band bottom. It takes more than one electron at once (negative U), and there the charge +1 lies 0.28 eV higher. (0/−2) lies 3.04 eV above the valence-band top and 0.10 eV below the conduction-band bottom. It takes more than one electron at once, but there the charge −1 lies 0.09 eV higher, so near that a negative U isn't shown.", "Counting from the valence-band top, the study from r²SCAN's energies, in the same gap, has (+2/0) at 0.60 eV; (0/−2) at 2.94 eV.", "At a charge of −2, it has 1 S at 2.19 Å and 1 Ga at 2.44 Å, and 2 S atoms have moved 0.9 Å away from it. At a charge of 0, it has 1 Se at 2.35 Å, 1 Ga at 2.37 Å and 1 S at 2.79 Å, and one Se atom has moved 0.9 Å away from it. At a charge of +2, it has 1 S at 2.25 Å and 1 Se at 2.39 Å.", "That near the conduction-band bottom, and at so high a charge, (0/−2) may not lie in the gap at all, given the error of the correction for the cell's size.", "In the study in r²SCAN, the last electron at a charge of −2 is bound hardly more deeply, if at all, than one that traps itself in the perfect crystal, which gains 0.23 eV with its self-interaction avoided. So it may belong or pass to the host, and that charge may not be stable. HSE06 often makes so wide a gap too narrow, by a few tenths of an eV or, in the widest, by over 2 eV, so levels may lie further from one edge or both than is given, and one just inside the true gap may be missed."], "on_the_method": {"known_error": "This sort of defect wasn't checked systematically, but donors' levels deeper than 0.1 eV were 0.3 eV from measured ones on average, and anion vacancies' 0.5 eV."}}, "run_times": {"this_property": ["Our DFT code, r²SCAN single point (6 atoms, 4×4×4 k-mesh): 14 s on 4 vCPUs (Intel Xeon).", "Our DFT code, HSE06 single point with band energies (6 atoms, 4×4×4 k-mesh, bands at 2 k-points): 35 s on 16 vCPUs (AMD EPYC).", "Our DFT code, r²SCAN single point with band energies (6 atoms, 5×5×5 k-mesh, bands at 4 k-points): 23 s on 4 vCPUs (Intel Xeon).", "Our DFT code, r²SCAN DFPT Γ-point phonons, permittivity and Born charges with their ground state (6 atoms, 120 k-points, further k-points of its own for the field's response): 30 s on 16 vCPUs (AMD EPYC).", "pydefect, finite-size charge corrections, 27 runs: 2 to 5 s each on 4 vCPUs, summing to 84 s.", "Its runs, timed or not, include those on the perfect crystal, and the semilocal search for the defect's structures."]}}